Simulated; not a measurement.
{"formula": "Y2Ag15Zn2", "space_group": "R-3m", "property": "optical response and colour of a metal", "method": {"name": "r²SCAN", "program": "dft", "known_error": "In our tests on 21 metals, its reflectance near 633 nm missed the measured one by 4 percentage points in the median, but by 19 to 28 in copper, TiN and AuAl₂, and in an earlier test by 38 in VN."}, "notes": ["The spectrum is that of independent particles, without local fields or spin–orbit coupling. The free electrons' damping isn't calculated, but taken as 0.1 eV. The transitions between bands are smeared by 0.1 eV, and their lifetimes, which would smooth peaks and dips, are left out.", "A reflectance is a flat surface's at normal incidence, and the colour is that of its mirror reflection in daylight. They and ε are means over polarisations. The film is free-standing and has that mean ε, and the sunlight is AM1.5G. The sphere is far smaller than the wavelength, and a value for a range is a mean over photon energy.", "r²SCAN puts the filled d bands of Ag too high, so any transitions from them begin too low, in a true metal by some tenths of an eV.", "The lowest plasmon is taken as the first energy at which ε₁ rises through zero with an ε₂ under 2, or under 5 if that zero is sharp. The strongest peak of energy loss can lie far higher."], "structure": {"cell": {"a": 9.44, "c": 14.065}, "sites": [["Y", "6c", 0, 0, 0.3451], ["Ag", "9d", 0.5, 0, 0.5], ["Ag", "18f", 0.3033, 0, 0], ["Ag", "18h", 0.1644, 0.8356, 0.4841], ["Zn", "6c", 0, 0, 0.0989]], "relaxed_in": "r²SCAN", "starting_structure": "a guess, made by putting other elements into a known structure and scaling its cell"}, "values": {"unscreened_plasma_energy_of_free_electrons_eV": 4.59, "least_unscreened_plasma_energy_over_polarisations_eV": 4.46, "polarisation_of_plasmon_and_onset": "none, as they are those of the mean ε", "lowest_plasmon_eV": 7.99, "interband_onset_eV": null, "reflectance_percent": {"450 nm": 58, "550 nm": 75, "633 nm": 81, "650 nm": 81}, "permittivity_at_633_nm": {"ε1": -15, "ε2": 7.9}, "interband_ε2": {"0.5 eV": 150, "0.75 eV": 59, "1 eV": 32, "1.25 eV": 19, "1.5 eV": 12, "2 eV": 7.3, "3 eV": 5.4, "5 eV": 4.2}, "plasmonic_quality_−ε1/ε2_at_633_nm": 1.9, "colour_CIELAB": {"L*": 89, "a*": -2, "b*": 14, "C*": 14}, "sunlight_absorbed_by_an_opaque_piece_percent": 21, "daylight_through_a_10_nm_film_percent": 43, "width_of_hyperbolic_range_eV": 0.0, "absorption_of_a_small_sphere_in_water_um2_per_um3": {"400 to 700 nm": 32, "700 to 1350 nm": 2.4}, "mean_interband_ε2_from_800_to_2500_nm": 44}, "ground_state": {"method": "r²SCAN", "program": "dft", "energy_above_hull_meV_per_atom": 107, "magnetic_order": "none"}, "notes_on_the_results": {"notes": ["The free electrons' plasma energy is 4.59 eV (4.5 across c and 4.9 along c). With the transitions between bands, the lowest plasmon lies at 7.99 eV, where the mean ε₁ rises through zero and ε₂, with the free electrons' part, is 1.5. By axis, the lowest plasmons are: none under 8 eV across c and 7.85 eV along c.", "Up to 8 eV, the mean ε₂ of the transitions between bands has a local peak of 6.3 at 3.5 eV. It is already over 1 at 0.3 eV, the lowest energy that is looked at, so no onset is given. A clear window, in which it stays under 1 just above the plasmon, is looked for only where the plasmon lies under 5 eV.", "At 633 nm, depending on the polarisation, it reflects 79% across c and 84% along c, a contrast of 5 points.", "The absorption of a small sphere of it in water has no strong, clear peak between 0.5 and 5 eV, but rises to 110 μm² per μm³ by 5 eV. The sphere's plasmon needs ε₁ near −3.5 and a small ε₂.", "From 7.85 eV to 8 eV, the highest that is looked at, ε₁ is negative for one polarisation and positive for another. But to count as hyperbolic it has to be larger in size than ε₂ in both, and no such range is 0.05 eV wide. Within that stretch it comes nearest at 7.94 eV, where ε is −0.10 + 1.6i across c and 0.09 + 1.4i along c."]}, "run_times": {"this_property": ["r²SCAN single point with independent-particle optics (19 atoms, 175 k-points, 282 bands, k·p interpolation between the k-points): 5.2 min on 4 vCPUs (Intel Xeon)."]}}